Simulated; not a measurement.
{"formula": "YNi7O12", "space_group": "Im-3", "property": "electric field gradients and quadrupole couplings", "method": {"name": "r²SCAN+U (U = 2.4 eV on Ni)", "program": "our DFT code", "known_error": "In our tests on 74 crystals, none a known magnet or with a U, 83 quadrupole couplings lay typically 10% from the measured ones, but small ones can be far off, and in four salts with nearly degenerate d orbitals Fe's Mössbauer splittings were mostly 1.6 to 3 times too large."}, "notes": ["The gradients are for atoms at rest. Vzz is the tensor's principal value of largest size. A coupling is the size of eQVzz/h, for the isotope's tabulated quadrupole moment Q (Stone, IAEA, INDC(NDS)-0833, 2021). A site's number counts its element's sites in the structure's order.", "The gradients are those of the magnetic state, whose order, uneven filling of the orbitals or slight distortion can give a site a gradient or an asymmetry that the structure's symmetry forbids. Where it makes a site's atoms differ, the largest is given. An NQR line leaves out the hyperfine field of that order, which would split it.", "The remaining notes are on the crystal's structure and ground state.", "r²SCAN+U can choose the wrong magnetic order, or give one to a crystal that really has none."], "caution": "Some of these results are doubtful; see the notes after them.", "values": {"sites": {"Y": {"Vzz_1e21_V_per_m2": 0.0}, "Ni1": {"Vzz_1e21_V_per_m2": 15.1, "asymmetry": 0.13, "isotope": "61Ni", "quadrupole_coupling_size_MHz": 59.3, "highest_NQR_line_MHz": 29.7}, "Ni2": {"Vzz_1e21_V_per_m2": -1.26, "asymmetry": 0.0, "isotope": "61Ni", "quadrupole_coupling_size_MHz": 4.92, "highest_NQR_line_MHz": 2.46}, "O": {"Vzz_1e21_V_per_m2": -11.7, "asymmetry": 0.31, "Vzz_axis": "along ⟨110⟩", "isotope": "17O", "quadrupole_coupling_size_MHz": 7.25, "highest_NQR_line_MHz": 2.14}}}, "structure": {"cell": {"a": 7.189}, "sites": [["Y", "2a", 0, 0, 0], ["Ni", "6b", 0, 0.5, 0.5], ["Ni", "8c", 0.25, 0.25, 0.25], ["O", "24g", 0, 0.1744, 0.3071]], "relaxed_in": "r²SCAN+U (U = 2.4 eV on Ni)", "starting_structure": "a calculated one from the Open Quantum Materials Database"}, "ground_state": {"method": "r²SCAN+U", "program": "our DFT code", "energy_above_hull_meV_per_atom": 72, "magnetic_order": "ferromagnetic"}, "notes_on_the_results": {"notes": ["By Löwdin's projections, O's p orbital along the axis of Vzz holds 1.85 electrons, and the two across it 1.59 each on average. These counts move charge from anions to cations, so they compare only between sites with like neighbours, and to about 0.03 electron. In our tests such counts followed large changes of a gradient, but not always those of about 10%.", "The gradient at Ni1 and Ni2 is less sure than the known error says. In our repeats of gradients over 0.3 × 10²¹ V/m² that passed our other checks, our DFT code's and VASP's sizes differed by over a quarter at 17 of 48 sites of Ni and 12 of 44 of Ir, against 4% of all others.", "At Ni1 and Ni2, a coarser mesh of k-points may change the gradient by up to a quarter, or by 0.04 × 10²¹ V/m² where it is small.", "The remaining notes are on the crystal's structure and ground state.", "The Ni ions lie on a symmetry axis and, by a rough count from the net moment, may have their d level partly filled, and no run started from a Jahn–Teller distortion that alternates from ion to ion. So r²SCAN+U could have missed a gap that needs such a distortion, or an order of the orbitals or charges.", "The electrons with a U may settle in several states, and this is the lowest that a search found in this cell.", "The crystal comes out as a metal with its U, which suits insulators: a U favours moments, and an order of charges or orbitals that would open a gap can be missed."]}, "run_times": {"this_property": ["Our DFT code, r²SCAN+U single point with electric field gradients, 2 runs (20 atoms, spin-polarised): 20 s (8×8×8 k-mesh) and 39 s (10×10×10 k-mesh) on 16 vCPUs (AMD EPYC).", "Our DFT code, r²SCAN+U single point (20 atoms, 8×8×8 k-mesh, spin-polarised): 33 s on 16 vCPUs (AMD EPYC).", "Together these used 25 vCPU-minutes."]}}